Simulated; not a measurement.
{"material": "amorphous SiO₂/largely crystalline HfO₂ with an oxide layer of 75% Po and 25% Lu", "family": "dipole layers between amorphous silica and largely crystalline hafnia", "design": {"dopant": "Lu", "codopant": "Po", "share": 75}, "added_cations_1e14_per_cm2": {"Lu": 1.81, "Po": 5.44}, "method": "Learned potentials made this structure. NEP89 quenched the two films, and PET-MAD relaxed them, and then, with every mass set to 25 u, melted the middle of the stack at 5000 K, held it at 3200 K for 4.5 ps, cooled it to 1400 K in 9 ps and then to 100 K, and relaxed it. r²SCAN at 500 eV (PAW, Γ point, dipole correction) then relaxed it for up to 12 steps, towards 0.12 eV/Å. Atoms tagged 0 stayed where the potentials put them, and those tagged 2 moved as one body. The undoped stacks' and crystalline oxides' values were calculated beforehand in the DFT code, with the same PAW files. A threshold shift is the vacuum step of a blank, which is the same stack with a layer of HfO₂, less this stack's.", "check_against_measurements": "This method missed its check: for six elements, differences between mean shifts were 0.32 V off, where 0.25 was allowed and predicting no change gives 0.44. That supports a large change's direction, and not its size. The other quantities are unchecked. No measured shift was compared for Lu. No measured shift was compared for Po.", "limits": "There is no silicon channel, gate metal or fixed charge, and the layer was put at the interface by hand. The potentials have no explicit long-range electrostatics. PET-MAD's energies favour large dipoles more than r²SCAN's do, so it probably exaggerates differences between layers. The slab's free faces can set its gap. The melt's height is fixed by an assumed volume for each oxide, which the added thickness mostly repeats.", "note": "This is one small glass. Its step scatters from glass to glass by 0.6 to 1.2 V, depending on the layer, so only the mean of many is a prediction. A state's shares are as the DFT code divides it among the atoms, and another division would give other shares.", "zero_of_the_shifts": "The blank only adds HfO₂ to HfO₂, which should shift nothing, yet its vacuum step lies 0.26 ± 0.05 V from that of the stack with no layer, for an unknown cause. So the zero of these shifts is unsure by about that much, and those from the blank were mostly more negative than the measured ones.", "threshold_shift_of_all_cells_V": {"mean": -0.796, "standard_error": 0.071, "cells": 125, "mean_from_the_stack_with_no_layer": -0.527}, "r2SCAN": {"vacuum_step_hafnia_less_silica_eV": 0.27, "slab_gap_eV": 2.93, "highest_filled_state_shares": {"Si": 0.0, "O": 0.95, "Hf": 0.04, "Po": 0.0, "Lu": 0.0}, "lowest_empty_state_shares": {"Si": 0.0, "O": 0.46, "Hf": 0.08, "Po": 0.46, "Lu": 0.0}, "threshold_shift_V": -1.796, "largest_force_left_eV_per_angstrom": 0.396, "dopants": {"Lu": {"effective_coordination_number": 5.52, "oxygen_bond_angstrom": 2.229, "share_of_its_oxygens_on_Si": 0.73, "share_of_its_oxygens_on_Hf": 0.55}, "Po": {"effective_coordination_number": 3.85, "oxygen_bond_angstrom": 2.107, "share_of_its_oxygens_on_Si": 0.29, "share_of_its_oxygens_on_Hf": 0.71}}, "Si_O_Si_bridges": 41, "oxygens_on_one_Si": 15, "O_O_bonds": 0}, "structure_from_the_learned_potentials": {"cell_angstrom": [10.5, 10.5, 30.0], "elements": "Si Si O O Si O Si O Si Si O O O O O O Si O O Si O O Si O O O O O Si O O O O Si O O Si Si O O Si O Si Si O O Si Si O O O O O O Si O O O O O O O Si O O Si O Si Si O O Si O O O Hf Hf O Hf Hf O Hf Hf O O O O O O Hf O O O O O O O O O Hf Hf O O O Hf Hf O O O Hf O O O O Hf O Hf O O Hf Hf O Hf Hf Hf Hf O O O O O Hf O Hf O O O O O Hf O O O Hf Po O Lu O O O O O O Po O O O O O Po O O Po Lu O Po Po", "tags": "10101111000111100010000110110000000110011110001110101001110001100001000111221222111212212211122122212112111212222121112212112121112222112121112211111111111111111111111", "positions_angstrom": [[2.516, 4.15, 14.058], [3.743, 7.962, 6.434], [0.708, 9.402, 13.057], [6.683, 7.696, 8.329], [10.462, 2.804, 12.534], [1.069, 7.689, 9.816], [4.44, 0.701, 12.602], [2.735, 5.641, 9.514], [7.82, 4.75, 7.487], [2.595, 2.684, 7.764], [5.491, 1.182, 6.6], [1.168, 0.659, 10.788], [3.706, 4.055, 12.991], [8.569, 6.057, 20.622], [6.705, 9.602, 10.112], [7.615, 5.301, 9.006], [2.109, 6.927, 8.744], [10.08, 1.79, 8.6], [6.275, 6.977, 10.724], [6.416, 6.373, 9.214], [4.412, 10.348, 8.562], [3.906, 3.559, 8.083], [4.159, 0.345, 7.026], [8.411, 8.757, 20.191], [3.861, 6.087, 16.196], [9.396, 4.462, 7.324], [0.788, 2.28, 20.944], [4.593, 0.218, 11.054], [6.806, 7.455, 6.717], [1.114, 6.364, 7.612], [6.284, 1.548, 9.097], [2.072, 2.208, 9.2], [2.573, 7.153, 5.582], [4.028, 4.717, 9.204], [5.128, 5.672, 8.551], [2.25, 8.041, 15.326], [10.005, 8.234, 9.891], [6.64, 1.864, 7.532], [7.368, 5.939, 6.462], [6.386, 4.391, 12.539], [3.275, 6.846, 14.843], [0.152, 3.029, 10.917], [0.259, 10.392, 11.894], [9.496, 8.738, 6.789], [3.752, 9.564, 6.134], [1.523, 3.654, 7.09], [1.513, 1.041, 17.627], [0.663, 1.89, 9.85], [4.599, 4.051, 10.564], [0.493, 5.216, 5.394], [7.402, 7.658, 16.019], [6.892, 3.44, 7.254], [5.237, 2.149, 12.435], [9.544, 8.254, 8.35], [1.056, 6.641, 6.02], [9.077, 3.52, 13.01], [9.854, 9.584, 10.791], [6.3, 2.294, 15.311], [3.296, 7.754, 7.998], [2.926, 1.389, 6.873], [8.011, 1.134, 7.134], [7.341, 8.726, 12.557], [4.995, 3.745, 12.11], [10.473, 7.84, 5.837], [5.292, 7.533, 6.102], [9.605, 1.288, 7.106], [10.063, 10.273, 6.724], [5.526, 0.182, 9.722], [0.107, 3.94, 6.386], [7.954, 8.522, 6.247], [10.096, 2.412, 5.998], [7.237, 8.335, 11.021], [6.142, 9.363, 20.987], [4.491, 7.381, 13.961], [1.936, 4.015, 22.789], [8.655, 0.514, 24.171], [3.072, 4.39, 17.406], [4.654, 7.52, 22.595], [3.408, 0.516, 24.18], [6.069, 2.266, 23.07], [2.343, 8.259, 18.259], [8.474, 6.235, 16.961], [3.881, 9.445, 18.029], [9.906, 4.019, 22.584], [0.606, 1.203, 16.062], [9.905, 0.517, 22.588], [4.704, 2.27, 24.547], [4.609, 5.284, 18.445], [4.654, 0.52, 22.592], [0.822, 5.766, 23.07], [2.253, 5.744, 14.172], [6.771, 3.35, 18.655], [0.6, 5.701, 20.788], [9.903, 7.518, 22.585], [1.935, 7.518, 22.79], [0.05, 0.468, 18.328], [9.953, 2.269, 24.545], [7.513, 9.267, 24.594], [7.512, 5.762, 24.599], [6.72, 7.518, 20.273], [6.069, 9.266, 23.072], [1.598, 2.71, 17.842], [4.895, 8.694, 16.468], [2.262, 2.267, 24.606], [9.994, 7.597, 20.337], [9.163, 0.09, 16.781], [10.175, 6.276, 12.654], [2.263, 9.267, 24.605], [9.537, 4.508, 18.112], [3.407, 7.517, 24.182], [7.184, 0.516, 22.779], [4.654, 4.024, 22.595], [1.934, 0.517, 22.792], [5.816, 2.178, 20.852], [0.822, 2.266, 23.074], [4.879, 0.434, 19.154], [5.502, 6.864, 17.317], [7.218, 6.685, 18.504], [9.954, 9.263, 24.545], [8.658, 7.513, 24.171], [5.488, 4.099, 19.912], [7.511, 2.264, 24.594], [6.968, 0.344, 19.873], [10.418, 0.606, 20.406], [0.821, 9.266, 23.073], [7.187, 3.396, 16.729], [7.185, 4.017, 22.78], [8.611, 1.333, 20.312], [2.727, 0.225, 16.802], [0.0, 9.168, 16.154], [7.181, 7.514, 22.787], [3.407, 4.016, 24.181], [9.953, 5.764, 24.542], [8.657, 4.014, 24.17], [8.667, 4.452, 15.795], [7.634, 10.427, 18.051], [4.704, 5.767, 24.556], [5.948, 5.751, 20.948], [2.261, 5.767, 24.601], [1.024, 7.509, 17.023], [0.582, 9.236, 20.922], [3.728, 3.201, 19.3], [4.706, 9.269, 24.551], [6.067, 5.764, 23.078], [10.471, 3.497, 16.448], [10.11, 6.577, 15.651], [1.773, 10.171, 14.859], [8.0, 10.415, 15.024], [1.199, 3.333, 13.445], [5.6, 0.024, 13.619], [7.788, 6.373, 13.718], [8.657, 7.525, 10.557], [8.88, 2.158, 16.786], [8.295, 5.26, 12.105], [6.549, 5.247, 16.559], [9.941, 7.301, 18.291], [10.099, 1.198, 12.716], [2.253, 0.525, 19.17], [3.064, 0.56, 13.346], [9.515, 7.642, 13.987], [1.512, 5.497, 17.368], [2.888, 3.579, 15.532], [7.227, 1.351, 13.82], [6.167, 8.473, 14.461], [5.133, 8.026, 18.987], [3.627, 1.474, 20.452], [9.649, 4.314, 20.342]]}, "structure_after_r2SCAN": {"cell_angstrom": [10.5, 10.5, 30.0], "elements": "Si Si O O Si O Si O Si Si O O O O O O Si O O Si O O Si O O O O O Si O O O O Si O O Si Si O O Si O Si Si O O Si Si O O O O O O Si O O O O O O O Si O O Si O Si Si O O Si O O O Hf Hf O Hf Hf O Hf Hf O O O O O O Hf O O O O O O O O O Hf Hf O O O Hf Hf O O O Hf O O O O Hf O Hf O O Hf Hf O Hf Hf Hf Hf O O O O O Hf O Hf O O O O O Hf O O O Hf Po O Lu O O O O O O Po O O O O O Po O O Po Lu O Po Po", "tags": "10101111000111100010000110110000000110011110001110101001110001100001000111221222111212212211122122212112111212222121112212112121112222112121112211111111111111111111111", "positions_angstrom": [[2.436, 4.163, 13.938], [3.743, 7.962, 6.434], [0.737, 9.331, 12.912], [6.683, 7.696, 8.329], [10.386, 2.768, 12.493], [1.076, 7.7, 9.807], [4.412, 0.654, 12.537], [2.729, 5.633, 9.503], [7.82, 4.75, 7.487], [2.595, 2.684, 7.764], [5.491, 1.182, 6.6], [1.183, 0.642, 10.738], [3.612, 3.939, 12.886], [8.604, 6.139, 20.33], [6.774, 9.601, 10.027], [7.615, 5.301, 9.006], [2.109, 6.927, 8.744], [10.08, 1.79, 8.6], [6.308, 6.994, 10.715], [6.416, 6.373, 9.214], [4.412, 10.348, 8.562], [3.906, 3.559, 8.083], [4.159, 0.345, 7.026], [8.539, 8.832, 20.028], [3.804, 6.06, 16.054], [9.396, 4.462, 7.324], [0.895, 2.26, 20.692], [4.638, 0.075, 11.034], [6.806, 7.455, 6.717], [1.114, 6.364, 7.612], [6.284, 1.548, 9.097], [2.072, 2.208, 9.2], [2.573, 7.153, 5.582], [4.028, 4.717, 9.204], [5.128, 5.672, 8.551], [2.31, 8.054, 15.15], [10.015, 8.244, 9.88], [6.64, 1.864, 7.532], [7.368, 5.939, 6.462], [6.336, 4.304, 12.6], [3.307, 6.837, 14.675], [0.107, 3.005, 10.886], [0.264, 10.369, 11.824], [9.496, 8.738, 6.789], [3.752, 9.564, 6.134], [1.523, 3.654, 7.09], [1.498, 1.038, 17.415], [0.662, 1.881, 9.837], [4.636, 4.07, 10.539], [0.493, 5.216, 5.394], [7.974, 7.875, 15.56], [6.892, 3.44, 7.254], [5.194, 2.091, 12.296], [9.544, 8.254, 8.35], [1.056, 6.641, 6.02], [8.946, 3.382, 12.936], [9.822, 9.632, 10.703], [6.288, 2.376, 15.171], [3.296, 7.754, 7.998], [2.926, 1.389, 6.873], [8.011, 1.134, 7.134], [7.355, 8.833, 12.494], [4.964, 3.7, 12.084], [10.473, 7.84, 5.837], [5.292, 7.533, 6.102], [9.605, 1.288, 7.106], [10.063, 10.273, 6.724], [5.556, 0.15, 9.7], [0.107, 3.94, 6.386], [7.954, 8.522, 6.247], [10.096, 2.412, 5.998], [7.275, 8.354, 10.988], [6.236, 9.45, 20.739], [4.547, 7.347, 13.816], [2.03, 4.054, 22.536], [8.75, 0.553, 23.918], [2.983, 4.339, 17.315], [4.749, 7.559, 22.342], [3.503, 0.555, 23.927], [6.164, 2.304, 22.817], [2.397, 8.281, 18.054], [8.529, 6.346, 16.801], [3.931, 9.476, 17.857], [10.001, 4.057, 22.332], [0.57, 1.205, 15.876], [10.0, 0.556, 22.336], [4.799, 2.308, 24.294], [4.494, 5.272, 18.374], [4.749, 0.559, 22.34], [0.917, 5.805, 22.818], [2.268, 5.773, 13.971], [6.692, 3.468, 18.461], [0.641, 5.736, 20.543], [9.998, 7.556, 22.332], [2.03, 7.557, 22.537], [0.057, 0.447, 18.123], [10.048, 2.308, 24.292], [7.608, 9.306, 24.341], [7.607, 5.801, 24.346], [6.796, 7.614, 20.064], [6.164, 9.305, 22.82], [1.542, 2.7, 17.675], [5.019, 8.627, 16.352], [2.357, 2.305, 24.353], [10.094, 7.67, 20.128], [9.152, 0.098, 16.588], [10.083, 5.998, 12.619], [2.358, 9.306, 24.352], [9.471, 4.555, 17.917], [3.502, 7.555, 23.929], [7.279, 0.555, 22.526], [4.749, 4.062, 22.342], [2.029, 0.555, 22.539], [5.884, 2.212, 20.645], [0.916, 2.305, 22.821], [4.894, 0.487, 18.948], [5.33, 6.788, 17.324], [7.228, 7.048, 18.178], [10.048, 9.301, 24.292], [8.753, 7.552, 23.918], [5.439, 4.105, 19.831], [7.606, 2.303, 24.341], [6.986, 0.495, 19.688], [10.426, 0.635, 20.197], [0.916, 9.304, 22.82], [7.179, 3.51, 16.552], [7.28, 4.055, 22.527], [8.661, 1.473, 20.074], [2.739, 0.244, 16.603], [0.031, 9.147, 15.954], [7.276, 7.553, 22.534], [3.502, 4.055, 23.928], [10.048, 5.802, 24.289], [8.752, 4.052, 23.917], [8.649, 4.531, 15.586], [7.644, 10.488, 17.882], [4.799, 5.806, 24.304], [6.047, 5.798, 20.682], [2.356, 5.806, 24.348], [1.089, 7.499, 16.837], [0.701, 9.285, 20.684], [3.675, 3.177, 19.192], [4.801, 9.308, 24.298], [6.162, 5.803, 22.825], [10.418, 3.554, 16.289], [10.259, 6.47, 15.491], [1.743, 10.152, 14.699], [8.019, 10.544, 14.854], [1.078, 3.372, 13.403], [5.539, 0.031, 13.612], [7.711, 6.405, 13.533], [8.7, 7.517, 10.58], [8.832, 2.204, 16.605], [8.231, 5.177, 12.044], [6.591, 5.439, 16.426], [9.992, 7.348, 18.083], [10.113, 1.15, 12.676], [2.276, 0.504, 18.958], [2.988, 0.583, 13.188], [9.509, 7.534, 13.91], [1.467, 5.472, 17.297], [2.749, 3.604, 15.42], [7.157, 1.385, 13.684], [6.207, 8.474, 14.365], [5.038, 8.038, 18.919], [3.587, 1.447, 20.242], [9.635, 4.4, 20.144]]}, "run_times": ["melt and quench of 2 cells with the learned potential PET-MAD, 64 runs (167 atoms): 2,198 to 5,566 s each on 4 vCPUs (AMD EPYC, Intel Xeon).", "r²SCAN relaxation, 126 runs (167 atoms): 464 to 2,508 s each on 16 vCPUs (AMD EPYC, Intel Xeon).", "HSE06 single point, 4 runs (167 atoms): 649 to 1,400 s each on 16 vCPUs (AMD EPYC, Intel Xeon)."]}